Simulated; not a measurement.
{"formula": "K2Pu2O7", "space_group": "C2/c", "property": "magnetic ground state among collinear orders", "method": {"name": "r²SCAN", "program": "dft", "known_error": "On compounds of Ce, Yb and the actinides in our tests, it told rightly whether a magnet has a net moment or is an antiferromagnet in 29 of 41, and gave moments to 30 of 43 that have no magnetic order."}, "notes": ["The moments are spins alone, and a site's is that within a sphere whose radius is about 0.4 of its atom's shortest bond.", "A label such as Pu2 counts that element's sites, in the structure's order.", "The values with spin–orbit coupling rest on a further run, with no atom moved and the spins started along c. All the others leave it out. A small change in an actinide's spin doesn't show that the coupling matters little.", "A partly filled 5f shell has several states in r²SCAN, and a calculation can end in one that is up to 0.1 eV per atom above the lowest, with another gap and another ranking of the magnetic orders. An order of the 5f electrons can distort a crystal far more here than it really does: in our tests it strained a cubic one by 3.5%.", "The moments on plutonium are the spins alone, without the orbital moment, which opposes the spin and is usually as large or larger. The real moments on plutonium, and their order, may be quite different, or they may vanish.", "r²SCAN puts the filled 5f levels of plutonium too high and the empty ones too low, so the real gap may be much wider than r²SCAN's, as it was by 1.5 to 2 eV in our tests of three dioxides."], "caution": "Some of these results are doubtful; see the notes after them.", "structure": {"cell": {"a": 13.639, "b": 8.091, "c": 8.085, "beta": 125.67}, "sites": [["K", "4a", 0, 0, 0], ["K", "4c", 0.25, 0.25, 0], ["Pu", "4b", 0, 0.5, 0], ["Pu", "4d", 0.25, 0.25, 0.5], ["O", "4e", 0, 0.5787, 0.25], ["O", "8f", 0.1203, 0.3338, 0.1604], ["O", "8f", 0.1364, 0.319, 0.5849], ["O", "8f", 0.168, 0.0541, 0.4137]], "relaxed_in": "r²SCAN", "starting_structure": "a calculated one from the Alexandria database"}, "values": {"magnetic_order": "ferromagnetic", "kind_of_order_is_decided_in_this_method": false, "net_moment_μB_per_formula_unit": 4.0, "magnetisation_T": 0.26, "site_moments_μB": {"Pu2": 1.76, "Pu1": 1.95, "O1": -0.11, "O4": -0.1, "O3": -0.08, "O2": -0.12}, "with_spin_orbit": {"sizes_of_spin_moments_μB": {"Pu": {"from": 1.59, "to": 1.77}}, "net_spin_moment_μB_per_formula_unit": 3.72}, "without_it_on_the_same_k_points": {"sizes_of_spin_moments_μB": {"Pu": {"from": 1.76, "to": 1.95}}, "net_spin_moment_μB_per_formula_unit": 4.0}, "list_of_orders_from_another_structure_or_filling": [{"order": "spins opposed in 1/4 of the Pu–Pu pairs at 3.97 Å and half at 4.04 Å", "energy_meV_per_magnetic_atom": -17.4}, {"order": "spins opposed in 3/4 of the Pu–Pu pairs at 3.97 Å and half at 4.04 Å", "energy_meV_per_magnetic_atom": -7.7}, {"order": "parallel spins", "energy_meV_per_magnetic_atom": 0}, {"order": "spins opposed in half of the Pu–Pu pairs at 3.97 Å, all at 4.04 Å and none at 5.52 Å", "energy_meV_per_magnetic_atom": 4.2}]}, "ground_state": {"method": "r²SCAN", "program": "dft", "energy_above_hull_meV_per_atom": 40}, "notes_on_the_results": {"notes": ["By their coarse meshes of k-points, the list's energies can be several meV off.", "The runs in the list of orders had another structure, spin state or filling of the orbitals than the ground state, so their energies don't measure the coupling of its spins.", "The crystal's relaxation began in space group Imma with 22 atoms in the primitive cell, and didn't keep that symmetry.", "The crystal lies 40 meV per atom above another structure of this formula, one built by analogy with a form of K₂U₂O₇, in space group P-1.", "The magnetic order is undecided, since an order that lay near or below parallel spins in rougher runs has no final run on this structure. The values are for the lowest that has one. The pairs that O bridges at over 140° are Pu–O–Pu at 4.04 Å (145°).", "This is the lowest state found from 12 collinear starts. The list's distances and energies, per Pu, are from rougher runs with fewer k-points, on the structure to which parallel spins first relaxed. With the two compared states relaxed and with the full k-points, the best other state lies 5.5 meV per Pu higher. The list leaves out further states, from +5.6 up.", "Parallel spins gain 32 meV per Pu by a distortion that changes the crystal's symmetry, to which an opposed order led. Much of that gain may come from another filling of the f orbitals, and not from the atoms' moves.", "Another order, which lay 7.7 meV per Pu below parallel spins in the rougher runs, has no final run on this state's structure. So their lead may be smaller."]}}